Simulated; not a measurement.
{"formula": "ZrTiO4", "space_group": "P2_12_12", "property": "effective masses", "method": {"name": "r²SCAN without spin–orbit coupling or phonons, as the bare bands' conductivity masses, averaged over each edge's carriers at 300 K", "program": "The DFT code and BoltzTraP2 26.3.1"}, "notes": ["A carrier's mass is the harmonic mean over directions.", "The distance to the next band is the least at one k-point, among the states within 0.1 eV of the edge.", "The remaining notes are on the crystal's structure and ground state.", "In a wide-gap oxide of Ti, V, Nb, Ta, Mo or W, the gap in r²SCAN is typically 0 to 15% below the measured edge of absorption, by our tests."], "caution": "Some of these results are doubtful; see the notes after them.", "structure": {"cell": {"a": 4.738, "b": 5.096, "c": 5.648}, "sites": [["Zr", "2a", 0, 0, 0.0769], ["Ti", "2b", 0, 0.5, 0.4305], ["O", "4c", 0.2169, 0.6607, 0.1493], ["O", "4c", 0.2381, 0.1772, 0.375]], "relaxed_in": "r²SCAN", "starting_structure": "a calculated one from the Materials Project"}, "values": {"electron_mass_mₑ": 5.3, "electron_masses_by_direction_mₑ": {"along a": 3.0, "along b": 5.6, "along c": 17}, "electron_density_of_states_mass_mₑ": 5.1, "effective_density_of_conduction_states_at_300_K_per_cm3": 2.9e+20, "conduction_bottom_at": "Γ", "distance_to_the_next_conduction_band_eV": 0.06, "hole_mass_mₑ": 3.1, "hole_masses_by_direction_mₑ": {"along a": 2.0, "along b": 3.5, "along c": 5.6}, "hole_density_of_states_mass_mₑ": 4.7, "effective_density_of_valence_states_at_300_K_per_cm3": 2.6e+20, "valence_top_at": "Γ", "distance_to_the_next_valence_band_eV": 0.0}, "ground_state": {"method": "r²SCAN", "program": "dft", "energy_above_hull_meV_per_atom": 56, "magnetic_order": "none"}, "notes_on_the_results": {"notes": ["The remaining notes are on the crystal's structure and ground state.", "Another structure of this formula, one from Alexandria in space group P2/c, lies 52 meV per atom below the crystal."], "on_the_method": {"known_error": "We have no test on bands as narrow as its electrons' and holes', whose masses depend strongly on the functional, and whose real carriers often hop as small polarons."}}, "run_times": {"this_property": ["r²SCAN single point with band energies, 2 runs (12 atoms, 72 k-points): 8 s (bands at 9 k-points) and 18 s (bands at 75 k-points) on 4 vCPUs (AMD EPYC).", "r²SCAN single point with band energies, 4 runs (12 atoms, 72 k-points): from 11 s (bands at 258 k-points) to 15 s (bands at 320 k-points) on 16 vCPUs (AMD EPYC), summing to 51 s.", "BoltzTraP2, band interpolation and Boltzmann transport (12 atoms, 8 bands, 589 irreducible k-points): 44 s on 4 vCPUs (AMD EPYC).", "Together these used 18 vCPU-minutes."]}}